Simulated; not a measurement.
{"formula": "La3NbO7", "space_group": "Pnma", "property": "surface energy and band edges", "of": {"face": "(1 1 0)", "termination": "half a plane of O, with O at 0.48 Å, O at 0.59 Å, 2 O at 0.81 Å, 2 O at 1.00 Å, 2 La at 1.42 Å, La2Nb2 at 1.57 Å, 2 La at 1.72 Å, 2 O at 2.14 Å, 2 O at 2.32 Å, O at 2.55 Å, O at 2.66 Å, 2 O at 3.16 Å and O at 3.66 Å beneath it as cut"}, "method": {"name": "r²SCAN on a slab, with HSE06 for the band edges that are marked so", "program": "dft", "known_error": "In our tests on ten faces, ionisation energies were on average 0.4 eV off in HSE06 and 0.8 in r²SCAN, and up to 1.1 and 1.7 too low (MgO), and seven faces' affinities 0.3 and 0.4 eV off on average, and up to 0.9 and 1.2; the surface energy is untested."}, "notes": ["The band edges are the crystal's own, and leave out the face's states in the gap.", "The cut leaves half of one plane on each side, and a face that ends in a whole plane can have very different values.", "The cut breaks 13.4 La–O (2.44 to 2.72 Å) and 1.9 Nb–O (2.09 Å) bonds per nm², for the two new faces together.", "The slab is bare and stoichiometric. A learned potential (PET-OMat) chose its cut and starting positions, from which r²SCAN relaxed it, with its middle held. A reconstruction may have been missed.", "The remaining notes are on the crystal's structure and ground state.", "In a wide-gap oxide of Ti, V, Nb, Ta, Mo or W, the gap in r²SCAN is typically 0 to 15% below the measured edge of absorption, by our tests."], "caution": "Some of these results are doubtful; see the notes after them.", "values": {"surface_energy_J_per_m2": 0.84, "ionisation_energy_eV": 6.15, "electron_affinity_eV": 2.69, "ionisation_energy_hse06_eV": 6.82, "electron_affinity_hse06_eV": 2.34, "gap_at_face_eV": 3.3, "filled_surface_states_above_valence_top_eV": 0.16, "tensile_surface_stress_averaged_over_directions_N_per_m": 1.5, "outer_atoms_move_out_from_slab_middle_A": {"O": -0.17}}, "structure": {"cell": {"a": 7.763, "b": 11.172, "c": 7.681}, "sites": [["La", "4c", 0.0077, 0.25, 0.2191], ["La", "8d", 0.2491, 0.524, 0.0488], ["Nb", "4c", 0.506, 0.25, 0.752], ["O", "4c", 0.246, 0.25, 0.6804], ["O", "8d", 0.0332, 0.1291, 0.9472], ["O", "8d", 0.0399, 0.6189, 0.4108], ["O", "8d", 0.2534, 0.1187, 0.2745]], "relaxed_in": "r²SCAN", "starting_structure": "a measured one from the Crystallography Open Database", "slab": {"atoms": 132, "thickness_A": 19.1, "surface_cell": {"a": 7.68, "b": 13.6, "gamma": 90.0}}}, "ground_state": {"method": "r²SCAN", "program": "dft", "energy_above_hull_meV_per_atom": 0, "magnetic_order": "none"}, "notes_on_the_results": {"notes": ["Relaxing moves O atoms by up to 1.3 Å, so the values are of a face that has rearranged, and may no longer end as it was cut."]}, "run_times": {"this_property": ["The learned potential PET-OMat, first guess at the structure, which DFT may not use (44 atoms): 11 s on 4 vCPUs (AMD EPYC).", "The learned potential PET-OMat, screening and relaxations of candidate slabs, 4 runs: from 2.0 min (at most 128 atoms, 1 face) to 13 min (at most 200 atoms, 7 faces) on 16 vCPUs (AMD EPYC), summing to 24 min.", "r²SCAN relaxation in a fixed cell, 6 runs (cell with vacuum): from 25 s (44 atoms, 9 k-points, 8 steps) to 3.9 min (132 atoms, 6 k-points, 10 steps) on 16 vCPUs (AMD EPYC), summing to 11 min.", "r²SCAN single point, 9 runs: from 12 s (44 atoms, 3×3×3 k-mesh) to 1.7 min (132 atoms, 6 k-points, cell with vacuum) on 16 vCPUs (AMD EPYC), summing to 6.7 min.", "r²SCAN single point, 3 runs (44 atoms): from 36 s (4 k-points, cell with vacuum) to 46 s (24 k-points) on 4 vCPUs (AMD EPYC), summing to 2.0 min.", "r²SCAN single point with band energies, 3 runs (cell with vacuum): from 70 s (88 atoms, 9 k-points, bands at 16 k-points) to 3.1 min (132 atoms, 6 k-points, bands at 17 k-points) on 16 vCPUs (AMD EPYC), summing to 6.8 min.", "r²SCAN single point with band energies, 2 runs (44 atoms, bands at 1 k-point): 28 s (8 k-points) and 35 s (18 k-points) on 4 vCPUs (AMD EPYC).", "HSE06 single point with band energies (44 atoms, 8 k-points, bands at 1 k-point): 44 s on 16 vCPUs (AMD EPYC).", "HSE06 single point, 2 runs (88 atoms, cell with vacuum): 56 min (2 k-points) and 62 min (4 k-points) on 32 vCPUs (AMD EPYC).", "HSE06 single point (44 atoms, 4 k-points, cell with vacuum): 10 min on 16 vCPUs (AMD EPYC).", "Together these used 79 vCPU-hours.", "These runs were for 3 cuts of its faces together."]}}